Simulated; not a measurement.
{"formula": "SnTeO4", "space_group": "Pnc2", "property": "phonon spectrum", "method": {"name": "harmonic phonons by finite displacements in r²SCAN", "program": "Our DFT code for the forces and phonopy 4.13 for the interpolation, with our own scripts for the force constants and sums", "known_error": "In our tests of r²SCAN, 11 of 136 crystals with a measured structure had an imaginary mode, and in 7 crystals whose lowest mode was at 20i to 73i cm⁻¹, VASP's lay within 9 cm⁻¹ of it."}, "notes": ["The force constants are from frozen waves at 8 distinct wavevectors, on a superlattice that is at least 10 Å across.", "The LO–TO splitting is from Born charges and ε∞ found by perturbation theory in our DFT code with r²SCAN.", "The optical frequencies at Γ are without the shift of the longitudinal modes.", "The zone's boundary is listed only where a wave doubles the cell.", "The dispersion's lines are in the reciprocal axes of the conventional cell, and run from Γ up to the wave that doubles the primitive cell. A point with * is interpolated, which is least sure for the lowest branches, and can make a real mode imaginary. At ζ = 0 the longitudinal modes have their shift for that direction.", "A negative frequency is an imaginary one.", "Wavevectors q are in the reciprocal axes of the conventional cell.", "The values leave out spin–orbit coupling.", "The remaining notes are on the crystal's structure and ground state.", "The gap in r²SCAN is typically 20 to 30% too narrow, by our tests."], "caution": "Some of these results are doubtful; see the notes after them.", "structure": {"cell": {"a": 5.33, "b": 5.251, "c": 5.706}, "sites": [["Sn", "2a", 0, 0, 0], ["Te", "2b", 0.5, 0, 0.3331], ["O", "4c", 0.165, 0.2403, 0.2724], ["O", "4c", 0.3206, 0.6827, 0.5883]], "relaxed_in": "r²SCAN", "starting_structure": "a calculated one from the Alexandria database"}, "values": {"has_imaginary_modes": true, "most_imaginary_frequency_cm-1": -99, "most_imaginary_at": "Γ", "highest_frequency_cm-1": 696, "optical_frequencies_at_gamma_cm-1": [-99, 85, 104, 133, 141, 142, 162, 172, 200, 235, 238, 246, 270, 282, 283, 300, 303, 326, 330, 396, 409, 428, 438, 452, 481, 554, 557, 564, 599, 624, 632, 644, 673], "highest_longitudinal_frequency_at_gamma_cm-1": 696, "frequencies_at_zone_boundary_cm-1": {"q = (1/2, 0, 0)": [-37, 46, 83, 85, 85, 104, 125, 151, 166, 171, 207, 217, 228, 238, 246, 253, 257, 293, 318, 327, 358, 360, 395, 405, 415, 466, 507, 511, 526, 540, 575, 600, 655, 664, 666, 673], "q = (0, 0, 1/2)": [-13, -13, 65, 65, 103, 103, 124, 124, 180, 180, 200, 200, 215, 215, 260, 260, 276, 276, 322, 322, 331, 331, 419, 419, 449, 449, 507, 507, 551, 551, 604, 604, 624, 624, 685, 685], "q = (1/2, 1/2, 0)": [28, 28, 90, 90, 101, 101, 136, 136, 163, 163, 207, 207, 212, 212, 237, 237, 282, 282, 297, 297, 348, 348, 423, 423, 448, 448, 462, 462, 572, 572, 581, 581, 654, 654, 664, 664], "q = (1/2, 1/2, 1/2)": [33, 33, 91, 91, 111, 111, 121, 121, 153, 153, 198, 198, 228, 228, 245, 245, 277, 277, 308, 308, 355, 355, 414, 414, 476, 476, 482, 482, 525, 525, 592, 592, 644, 644, 670, 670], "q = (1/2, 0, 1/2)": [47, 47, 98, 98, 104, 104, 153, 153, 154, 154, 211, 211, 225, 225, 258, 258, 296, 296, 303, 303, 368, 368, 424, 424, 424, 424, 501, 501, 558, 558, 579, 579, 650, 650, 671, 671], "q = (0, 1/2, 1/2)": [57, 57, 82, 82, 106, 106, 155, 155, 177, 177, 186, 186, 238, 238, 255, 255, 277, 277, 317, 317, 367, 367, 402, 402, 433, 433, 485, 485, 550, 550, 606, 606, 633, 633, 670, 670], "q = (0, 1/2, 0)": [63, 63, 82, 82, 109, 109, 145, 145, 162, 162, 196, 196, 230, 230, 255, 255, 275, 275, 321, 321, 344, 344, 412, 412, 452, 452, 497, 497, 562, 562, 599, 599, 647, 647, 660, 660]}, "dispersion_cm-1": {"(ζ, 0, 0)": {"ζ = 0": [-99, 0, 0, 0, 104, 112, 133, 142, 162, 169, 172, 200, 238, 246, 270, 282, 283, 285, 300, 303, 330, 390, 396, 409, 438, 452, 481, 501, 554, 557, 571, 624, 632, 644, 673, 687], "ζ = 1/4*": [-12, 37, 63, 75, 101, 112, 132, 140, 146, 175, 178, 216, 232, 251, 255, 269, 269, 288, 292, 312, 347, 369, 398, 411, 432, 458, 489, 509, 543, 547, 574, 611, 643, 651, 673, 681], "ζ = 1/2": [-37, 46, 83, 85, 85, 104, 125, 151, 166, 171, 207, 217, 228, 238, 246, 253, 257, 293, 318, 327, 358, 360, 395, 405, 415, 466, 507, 511, 526, 540, 575, 600, 655, 664, 666, 673]}, "(0, ζ, 0)": {"ζ = 0": [0, 0, 0, 38, 85, 107, 133, 141, 142, 162, 176, 215, 235, 238, 246, 278, 282, 283, 300, 326, 330, 341, 396, 428, 438, 452, 481, 543, 557, 564, 599, 613, 632, 644, 651, 673], "ζ = 1/8*": [-12, 26, 37, 59, 86, 105, 134, 141, 147, 162, 176, 215, 237, 238, 243, 271, 278, 292, 298, 328, 330, 341, 398, 429, 439, 453, 479, 539, 558, 563, 598, 610, 635, 644, 651, 673], "ζ = 1/4*": [20, 47, 60, 88, 97, 104, 134, 138, 158, 165, 175, 218, 232, 240, 241, 268, 270, 291, 304, 329, 334, 342, 401, 427, 446, 452, 476, 529, 559, 563, 598, 606, 643, 645, 650, 671], "ζ = 1/2": [63, 63, 82, 82, 109, 109, 145, 145, 162, 162, 196, 196, 230, 230, 255, 255, 275, 275, 321, 321, 344, 344, 412, 412, 452, 452, 497, 497, 562, 562, 599, 599, 647, 647, 660, 660]}, "(0, 0, ζ)": {"ζ = 0": [-99, 0, 0, 0, 85, 104, 133, 141, 146, 162, 172, 200, 235, 238, 246, 270, 283, 300, 303, 326, 330, 334, 400, 409, 428, 438, 481, 554, 555, 564, 578, 599, 624, 644, 673, 696], "ζ = 1/4*": [-74, 29, 32, 70, 74, 100, 128, 152, 159, 162, 181, 200, 229, 233, 251, 264, 274, 293, 312, 326, 330, 333, 405, 426, 433, 439, 488, 534, 552, 560, 597, 599, 617, 639, 677, 693], "ζ = 1/2": [-13, -13, 65, 65, 103, 103, 124, 124, 180, 180, 200, 200, 215, 215, 260, 260, 276, 276, 322, 322, 331, 331, 419, 419, 449, 449, 507, 507, 551, 551, 604, 604, 624, 624, 685, 685]}}, "density_of_states": {"bin_width_cm-1": 40, "percent_of_modes": [2, 5, 9, 7, 7, 7, 9, 8, 5, 1, 7, 5, 4, 4, 6, 3, 9, 1], "percent_imaginary": 0.6}, "mean_frequency_cm-1": null, "zero_point_energy_meV_per_atom": null, "vibrational_entropy_J_per_K_mol_atoms": null, "isochoric_heat_capacity_J_per_K_mol_atoms": null}, "ground_state": {"method": "r²SCAN", "program": "our DFT code", "energy_above_hull_meV_per_atom": 119, "magnetic_order": "none"}, "notes_on_the_results": {"notes": ["There are imaginary modes at 3 of the 8 wavevectors that were calculated. The lowest calculated mode is 99i cm⁻¹ at Γ. It has 65% of its kinetic energy on O, 19% on Te and 16% on Sn. O moves furthest. So the crystal would distort at 0 K, unless zero-point motion prevents it. Heat can make such a structure stable, which harmonic phonons can't show.", "The sums over the modes don't count as values, since they need every mode to be real. With every imaginary mode, which is 0.6% of all, taken as a real one of the same size, the sums over the zone give a mean frequency of 332 cm⁻¹, a zero-point energy of 61.7 meV per atom, and at 298 K an entropy of 22.1 and a heat capacity of 19.6 J/(K·mol of atoms)."]}, "run_times": {"this_property": ["Our DFT code, r²SCAN single point (12 atoms, 192 k-points): 33 s on 4 vCPUs (Intel Xeon).", "Our DFT code, r²SCAN single point, 85 runs: from 5 s (12 atoms, 192 k-points) to 45 s (24 atoms, 96 k-points) on 16 vCPUs, summing to 30 min.", "Our DFT code, r²SCAN DFPT permittivity and Born charges with their ground state (12 atoms, 96 k-points, further k-points of its own for the field's response): 22 s on 16 vCPUs (Intel Xeon).", "phonopy, phonon spectrum and thermal properties from given force constants (12 atoms): 3 s on 4 vCPUs (AMD EPYC).", "phonopy, phonon density of states from given force constants (12 atoms): 2 s on 4 vCPUs (AMD EPYC).", "phonopy, phonon dispersion from given force constants (12 atoms): 2 s on 4 vCPUs (AMD EPYC).", "Together these used 8.2 vCPU-hours."]}}